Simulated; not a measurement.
{"film": "amorphous Al₃O₃N", "gas": "N₂", "method": "Plane-wave PAW DFT in VASP 6.6.1, at Γ, in fixed periodic cells with one neutral molecule or atom of the gas. The learned potential PET-MAD-S 1.6, with D3, proposed the sites and paths, and chose the optimiser's steps. Any structure here was then relaxed on r²SCAN+rVV10's own forces, with a cutoff of 400 eV and VASP's standard PAW datasets for most non-metals. Those settings also gave the vibrations, and leave multiple bonds such as N₂'s about 1% too long. Energies are single points at those structures, with more accurate datasets and a cutoff of 600 eV, in r²SCAN+rVV10, rev-vdW-DF2, PBE0-D3(BJ) and r²SCAN. The last lacks long-range dispersion, and any of them may prefer another site or path than the first's. Spin is assumed to be absent. Energies have no zero-point or thermal term, unless they say so.", "cells": "The film is modelled by 6 periodic cells, with no surface, which were chosen from 12 for a low energy and a wide gap. First the learned potential PET-MAD-S 1.6 quenched them from the melt at a median of about 60 K/ps, with springs to keep hot anions from pairing. r²SCAN, in an earlier build of our DFT code, then aged each by keeping whichever of over 100 local disturbances lowered it, and r²SCAN+rVV10 relaxed it to zero stress. This case tried 5 of them, with their atoms relaxed again in VASP.", "check_against_measurements": "This case has no verdict of its own. r²SCAN+rVV10's medians, with zero-point energy, were compared with measurements by marks that were set beforehand. Plain, melt-quenched amorphous SiO₂ passes, against silica glass. For He, Ne, H₂, O₂, Ar and N₂ the barriers to diffusion are off by 0.11 eV (14%) on average, and the permeabilities, at 200 to 1,000 °C, by a factor of 5. With Kr too, the permeabilities' activation energies are off by 0.16 eV (19%). Ar's barriers are too high, and O₂'s and N₂'s too low. SiO₂ of ordinary density that was built by bond switching is too open: its permeabilities are about 30 times too high, and their activation energies just miss their mark of 25%. A looser set of four barriers to diffusion, whose real films may differ from these cells, is off by 44%, and misses its mark of 35%. He's in amorphous ZrSiO₄ is within 1%, and water's is too low by under 10% in SiO₂ and by about a quarter in porous SiCOH, but H₂'s in hydrogenated carbon is six times too high. Against membranes that probably have pores or defects, with no mark, the activation energies of He and H₂ in SiC:H are six to eight times too high, and in the most methylated SiCOH, He's is about 20% too high and CO₂'s a third of the measured one. So a deposited film may pass a gas far more easily than these cells do.", "known_errors": "These are of the barrier to permeation in r²SCAN+rVV10, with percentages of the values' mean size. A case's cells scatter by 0.42 eV (37%) on average, as a standard deviation, so a median of five is itself rough. In cells of 22 films, nearly all of light elements, eight k-points or single points in a second code (our DFT code) each moved it by under 0.01 eV (under 1%) on average. Relaxing at the final settings moved it by 0.02 eV (1%), mostly through one cell that fell by a fifth. In the learned potential, eight copies of the cell with one molecule lowered it by 0.04 eV (3%) on average, and by up to 0.12 eV, in the 20 that converged. A harder search from another seed gave the same value, to 0.03 eV, in 24 of 28 cells, a lower one in two, a higher one in one, and no path in one. ", "film_alone": {"atoms_in_a_cell": {"Al": 48, "N": 16, "O": 48}, "density_g_per_cm3": 3.17, "median_gap_at_Γ_eV": {"r²SCAN+rVV10": 3.64, "rev-vdW-DF2": 3.13, "PBE0-D3(BJ)": 5.35, "r²SCAN": 3.71}}, "definitions": "A cell's path is the lowest that was found on which the gas can go on without end, in any one direction, through the periodic film. A window is a narrow place between two voids, and a top is a maximum of the energy along a path. The barrier to permeation is the highest top's energy minus the free gas's, and is negative where the whole path lies below that. The barrier to diffusion is that top's energy minus the cell's lowest site's, for a gas that has come to equilibrium among the sites. The gas has to stay whole, with no new covalent bond, though it may bind to a metal's ion, and H₂O, NH₃, HF and H₂ to any cation. Nothing here includes pinholes, cracks, grain boundaries, pores wider than a cell or transport after a reaction, any of which can carry far more in a real film. The potential searched the windows, dropping any hop in which the gas reacts, and it alone shows that a path joins up. DFT converged those of its tops that could be the highest, and their rivals, and then relaxed to both sides of the highest. A ring is a loop of the film's bonds at that top. The gas is followed in straight lines from the top to the minima on both sides, and may cross the smallest ring well before or after the top, which counts only if that ring is still whole. A larger ring is also named if one was found around the gas at the top. A top's lowest vibration is taken for the one along the path, and is left out. The gas's vibrations are harmonic, with the film held. One whose force constant is negative or under 0.05 eV/Å² is listed as soft, and is raised to that wherever it's used. The film's strain energy is that of its atoms as they stand, with the gas taken away, minus the relaxed film's. Two of the film's atoms count as bonded up to 0.33 Å beyond their covalent radii's sum, but not a metal to a metal, Si or Ge, nor two cations that only share an edge. A bond is listed as broken or made only if their distance also changes by more than 0.5 Å.", "cells_with_a_value": 5, "doubts": ["Some of these results are doubtful; see the notes after them."], "median_barrier_to_permeation_eV": {"r²SCAN+rVV10": 4.91, "rev-vdW-DF2": 4.94, "PBE0-D3(BJ)": 5.03, "r²SCAN": 5.25}, "methods_with_dispersion_agree_on_that": {"on_the_sign": true, "spread_eV": 0.12, "as_a_percent_of_r²SCAN+rVV10's": 2}, "median_barrier_to_diffusion_eV": {"r²SCAN+rVV10": 3.15, "rev-vdW-DF2": 3.09, "PBE0-D3(BJ)": 3.11, "r²SCAN": 3.14}, "r²SCAN+rVV10's_medians_with_the_gas's_zero-point_energy_eV": {"permeation": 4.99, "diffusion": 3.16}, "rough_permeability": {"about": "By transition-state theory at each cell's highest top alone: (kT/h) × (q_top/q_gas) × exp(−E/kT) × L²/(3V) ÷ RT. E is the barrier to permeation with no zero-point energy, L the path's repeat and V the cell's volume. q_top is the partition function of the gas's vibrations there, less the lowest, and q_gas the free ideal gas's in a unit volume, both from the bottoms of their wells. Every method takes r²SCAN+rVV10's vibrations. For a dilute gas, the flux through a film is this times the difference in pressure, divided by the thickness. It leaves out other paths and tops, tunnelling, the film's own motion and any change in the film on heating. It's therefore uncertain by a power of ten at best, and by many where the barrier is high, the film is cold or the cells differ.", "median_log10_of_mol_per_m_s_Pa": {"25 °C": {"r²SCAN+rVV10": -99.9, "rev-vdW-DF2": -100.5, "PBE0-D3(BJ)": -101.7, "r²SCAN": -105.7}, "200 °C": {"r²SCAN+rVV10": -68.8, "rev-vdW-DF2": -69.2, "PBE0-D3(BJ)": -69.9, "r²SCAN": -72.4}, "400 °C": {"r²SCAN+rVV10": -53.0, "rev-vdW-DF2": -53.3, "PBE0-D3(BJ)": -53.8, "r²SCAN": -55.6}}, "r²SCAN+rVV10's_in_each_cell": {"25 °C": [-99.9, -87.0, -108.5, -106.6, -98.5], "200 °C": [-68.8, -60.7, -74.3, -73.0, -67.9], "400 °C": [-53.0, -47.3, -57.0, -56.0, -52.4]}}, "by_cell": {"cell 1": {"search": "The potential tried 72 windows and relaxed 108 hops among 60 sites, in 42,701 force calls. The path repeats after 10.4 Å. DFT was run at 4 of its 9 tops, and at 2 of rival paths.", "highest_top": {"energy_above_the_free_gas_eV": {"r²SCAN+rVV10": 4.91, "rev-vdW-DF2": 4.94, "PBE0-D3(BJ)": 4.81, "r²SCAN": 5.25}, "r²SCAN+rVV10": {"it_is": "a converged saddle", "zero-point_energy_above_the_free_gas's_eV": 0.08, "gas's_wavenumbers_per_cm": [270, 290, 380, 410, 2380], "gas's_bonds_Å": [1.119], "nearest_contacts_Å": "N···Al 2.17, N···O 2.28, N···O 2.30, N···O 2.41, N···N 2.46, N···O 2.58", "gas's_Bader_charge": -0.2, "from_its_centre_to_the_untouched_film's_nearest_atom_Å": 0.91, "film's_largest_move_Å": "Al 1.91", "film's_strain_energy_eV": 3.21, "part_of_that_which_stays_once_the_film_is_relaxed_without_the_gas_eV": 0.84, "film's_bonds_changed": {"broken": {"Al–O": 4}, "made": {"Al–O": 4}}, "gas's_atoms_from_its_centre_Å": "N 0.06 0.07 -0.55; N -0.06 -0.07 0.55", "film's_atoms_within_4_Å_of_that_centre": "O 1.67 1.40 0.85; O 0.82 -2.21 -0.34; O -1.92 -1.01 -1.01; Al 0.98 -1.76 1.42; Al -0.95 -2.38 -0.91; N -0.32 2.38 -1.29; O -1.69 1.68 1.53; Al 0.99 2.71 -0.05; Al -1.80 2.43 -0.03; O -0.46 -2.17 2.32; O 2.01 -0.74 2.51; Al 3.26 1.00 0.25; Al -3.40 -0.30 -0.52; Al 0.38 1.80 -2.94; O -3.18 1.51 -0.77; Al 2.76 -2.35 -0.49; N 3.59 -0.64 -0.48; Al 2.24 1.05 2.79; Al -1.10 1.69 3.15; O 0.72 2.03 3.21; O 0.11 3.73 1.07; O 2.18 1.63 -2.81; O -1.66 -3.61 0.11; O 0.48 0.33 -3.95"}}, "barrier_to_diffusion_eV": {"r²SCAN+rVV10": 3.15, "rev-vdW-DF2": 3.09, "PBE0-D3(BJ)": 3.01, "r²SCAN": 3.14}, "the_step_across_that_top_in_r²SCAN+rVV10": {"gas's_move_Å": 3.6, "film's_largest_move_Å": 0.9, "smallest_ring_found_that_the_gas_passes_through": "Al₆NO₅", "top_above_the_minima_on_its_two_sides,_at_the_relaxations'_settings_eV": [1.31, 2.46]}}, "cell 2": {"search": "The potential tried 71 windows and relaxed 98 hops among 64 sites, in 53,842 force calls. The path repeats after 10.4 Å. DFT was run at 2 of its 10 tops, and at 4 of rival paths.", "highest_top": {"energy_above_the_free_gas_eV": {"r²SCAN+rVV10": 4.16, "rev-vdW-DF2": 4.05, "PBE0-D3(BJ)": 4.3, "r²SCAN": 4.51}, "r²SCAN+rVV10": {"it_is": "a converged saddle", "zero-point_energy_above_the_free_gas's_eV": 0.07, "gas's_wavenumbers_per_cm": [240, 280, 390, 460, 2260], "gas's_bonds_Å": [1.132], "nearest_contacts_Å": "N···O 2.19, N···Al 2.23, N···Al 2.28, N···O 2.38, N···O 2.38, N···N 2.47", "gas's_Bader_charge": -0.32, "from_its_centre_to_the_untouched_film's_nearest_atom_Å": 0.92, "film's_largest_move_Å": "O 1.93", "film's_strain_energy_eV": 1.66, "part_of_that_which_stays_once_the_film_is_relaxed_without_the_gas_eV": 0.59, "film's_bonds_changed": {"broken": {"Al–O": 2}, "made": {"Al–O": 4}}, "gas's_atoms_from_its_centre_Å": "N -0.05 -0.04 0.56; N 0.05 0.04 -0.56", "film's_atoms_within_4_Å_of_that_centre": "Al 0.03 -2.17 -0.32; Al -1.12 1.99 -0.56; O 1.83 -1.50 -0.18; O -1.08 1.76 1.27; N 2.01 1.26 1.00; O -1.75 -1.85 -0.68; O -1.86 0.82 -1.76; Al 0.60 2.41 1.37; O 0.08 -2.42 1.52; Al 2.02 2.02 -0.76; O -2.22 -0.91 1.83; N 0.46 2.98 -0.48; Al 3.02 -0.33 0.96; Al 2.58 -0.84 -1.69; Al -2.71 -0.78 -1.77; N 2.34 0.98 -2.29; Al -2.23 0.86 2.47; Al -1.02 -1.71 2.81; O 0.35 -2.89 -1.86; O -0.74 -0.19 3.69; Al -3.26 -1.75 0.71; Al 1.76 -2.91 2.09; Al -1.52 1.56 -3.34"}}, "barrier_to_diffusion_eV": {"r²SCAN+rVV10": 2.53, "rev-vdW-DF2": 2.34, "PBE0-D3(BJ)": 2.67, "r²SCAN": 2.54}, "the_step_across_that_top_in_r²SCAN+rVV10": {"gas's_move_Å": 1.2, "film's_largest_move_Å": 0.3, "smallest_ring_found_that_the_gas_passes_through": "Al₅NO₄", "top_above_the_minima_on_its_two_sides,_at_the_relaxations'_settings_eV": [0.02, 0.34]}}, "cell 3": {"search": "The potential tried 70 windows and relaxed 144 hops among 65 sites, in 75,401 force calls. The path repeats after 10.9 Å. DFT was run at 3 of its 15 tops, and at 13 of rival paths. It found a dip beside the highest, and so searched on beyond that.", "highest_top": {"energy_above_the_free_gas_eV": {"r²SCAN+rVV10": 5.41, "rev-vdW-DF2": 5.49, "PBE0-D3(BJ)": 5.52, "r²SCAN": 5.73}, "r²SCAN+rVV10": {"it_is": "a converged saddle", "zero-point_energy_above_the_free_gas's_eV": 0.08, "gas's_wavenumbers_per_cm": [260, 320, 440, 560, 2250], "gas's_bonds_Å": [1.131], "nearest_contacts_Å": "N···O 2.15, N···Al 2.17, N···Al 2.20, N···O 2.20, N···O 2.27, N···Al 2.28", "gas's_Bader_charge": -0.42, "from_its_centre_to_the_untouched_film's_nearest_atom_Å": 2.01, "film's_largest_move_Å": "Al 0.60", "film's_strain_energy_eV": 2.28, "film's_bonds_changed": {"broken": {"Al–O": 1}, "made": {"Al–O": 1}}, "gas's_atoms_from_its_centre_Å": "N -0.25 -0.42 -0.29; N 0.25 0.42 0.29", "film's_atoms_within_4_Å_of_that_centre": "Al -1.99 1.04 -0.09; Al 2.23 -0.54 0.35; O 1.22 -1.98 -0.47; O 2.07 0.58 -1.06; O -2.38 -0.60 0.25; O -1.33 1.12 -1.78; Al 0.15 0.95 2.39; N 1.36 -0.76 2.11; N -1.30 1.84 1.49; Al -0.44 -2.71 -0.66; Al 0.00 -1.93 2.39; O -1.04 -1.94 -2.29; O -0.59 -3.01 1.16; Al -1.54 -0.26 -2.94; Al 1.82 0.64 -2.76; Al -0.40 2.47 -2.41; O 0.24 -0.14 -3.50; Al -0.65 3.46 0.82; O 1.67 1.71 2.78; Al -3.04 -1.21 1.67; O 3.48 0.98 0.70; O -1.67 -1.39 2.99; N -0.24 3.62 -1.00; O 3.49 -1.80 0.26; O -3.46 1.92 -0.35"}}, "barrier_to_diffusion_eV": {"r²SCAN+rVV10": 3.35, "rev-vdW-DF2": 3.41, "PBE0-D3(BJ)": 3.41, "r²SCAN": 3.29}, "the_step_across_that_top_in_r²SCAN+rVV10": {"gas's_move_Å": 2.8, "film's_largest_move_Å": 0.9, "smallest_ring_found_that_the_gas_passes_through": "Al₅N₂O₃", "top_above_the_minima_on_its_two_sides,_at_the_relaxations'_settings_eV": [1.89, 0.22]}}, "cell 4": {"search": "The potential tried 74 windows and relaxed 153 hops among 67 sites, in 69,809 force calls. The path repeats after 15.1 Å. DFT was run at 11 of its 22 tops, and at 5 of rival paths.", "highest_top": {"energy_above_the_free_gas_eV": {"r²SCAN+rVV10": 5.31, "rev-vdW-DF2": 5.36, "PBE0-D3(BJ)": 5.44, "r²SCAN": 5.63}, "r²SCAN+rVV10": {"it_is": "a converged saddle", "zero-point_energy_above_the_free_gas's_eV": 0.08, "gas's_wavenumbers_per_cm": [320, 370, 420, 500, 2190], "gas's_bonds_Å": [1.137], "nearest_contacts_Å": "N···Al 2.04, N···O 2.09, N···Al 2.28, N···N 2.33, N···O 2.37, N···O 2.39", "gas's_Bader_charge": -0.39, "from_its_centre_to_the_untouched_film's_nearest_atom_Å": 1.27, "film's_largest_move_Å": "O 1.23", "film's_strain_energy_eV": 3.55, "part_of_that_which_stays_once_the_film_is_relaxed_without_the_gas_eV": 1.44, "film's_bonds_changed": {"broken": {"Al–O": 4}, "made": {"Al–O": 3, "Al–N": 1}}, "gas's_atoms_from_its_centre_Å": "N 0.00 -0.21 -0.53; N 0.00 0.21 0.53", "film's_atoms_within_4_Å_of_that_centre": "Al -1.81 -1.13 -0.71; O -0.17 1.47 -1.76; O -1.38 -1.69 0.99; Al 0.42 -2.11 1.33; O 1.75 -0.93 1.63; N 1.57 1.93 0.71; Al 1.33 2.10 -1.13; Al 0.15 2.04 1.89; O -2.90 0.19 0.04; O 0.58 -2.86 -0.33; O -1.53 2.18 1.43; O -2.19 -0.48 -2.36; Al 2.91 0.85 1.39; Al -2.54 2.21 -0.05; O 2.90 -1.16 -1.37; Al -1.53 1.26 -2.82; Al -3.01 -0.78 1.62; O 0.16 1.18 3.39; Al 2.27 -2.72 -0.94; O 2.80 1.49 -1.86; N -2.34 -2.81 -1.28; O -2.92 1.86 -1.79; O -0.19 -2.38 -3.19; Al -0.93 -3.81 -0.71"}}, "barrier_to_diffusion_eV": {"r²SCAN+rVV10": 3.06, "rev-vdW-DF2": 2.99, "PBE0-D3(BJ)": 3.11, "r²SCAN": 3.03}, "the_step_across_that_top_in_r²SCAN+rVV10": {"gas's_move_Å": 2.0, "film's_largest_move_Å": 0.8, "smallest_ring_found_that_the_gas_passes_through": "Al₅NO₄", "top_above_the_minima_on_its_two_sides,_at_the_relaxations'_settings_eV": [1.24, 0.01]}}, "cell 5": {"search": "The potential tried 71 windows and relaxed 105 hops among 71 sites, in 75,643 force calls. The path repeats after 10.6 Å. DFT was run at 3 of its 7 tops, and at 11 of rival paths.", "highest_top": {"energy_above_the_free_gas_eV": {"r²SCAN+rVV10": 4.84, "rev-vdW-DF2": 4.61, "PBE0-D3(BJ)": 5.03, "r²SCAN": 5.21}, "r²SCAN+rVV10": {"it_is": "a converged saddle", "zero-point_energy_above_the_free_gas's_eV": 0.07, "gas's_wavenumbers_per_cm": [220, 270, 300, 520, 2290], "gas's_bonds_Å": [1.127], "nearest_contacts_Å": "N···Al 1.92, N···O 2.27, N···Al 2.39, N···O 2.46, N···O 2.48, N···Al 2.49", "gas's_Bader_charge": -0.28, "from_its_centre_to_the_untouched_film's_nearest_atom_Å": 0.77, "film's_largest_move_Å": "O 1.72", "film's_strain_energy_eV": 3.33, "film's_bonds_changed": {"broken": {"Al–O": 1}, "made": {"Al–O": 3, "Al–N": 1}}, "gas's_atoms_from_its_centre_Å": "N 0.38 -0.29 0.30; N -0.38 0.29 -0.30", "film's_atoms_within_4_Å_of_that_centre": "Al -0.14 -2.14 0.16; O 0.59 2.34 -0.19; O -0.79 1.53 1.78; Al 1.10 1.76 1.50; O 2.36 0.13 -1.13; O 0.60 -2.11 -1.44; O -1.81 -1.89 0.46; Al -1.29 2.43 0.25; Al 1.40 -0.75 -2.30; O 0.66 0.85 -2.70; Al 1.65 1.96 -1.64; O -2.79 1.30 -0.49; O 1.21 0.59 2.84; O -1.17 -1.08 2.90; O 2.90 1.47 1.06; N 0.60 -3.07 1.48; Al -0.50 0.50 3.46; Al 3.57 0.10 0.14; O -3.36 0.16 1.78; Al -2.84 -1.58 2.22; Al -3.94 0.09 0.09; O -1.72 3.39 -1.21"}}, "barrier_to_diffusion_eV": {"r²SCAN+rVV10": 3.78, "rev-vdW-DF2": 3.44, "PBE0-D3(BJ)": 3.97, "r²SCAN": 3.81}, "the_step_across_that_top_in_r²SCAN+rVV10": {"gas's_move_Å": 4.8, "film's_largest_move_Å": 1.3, "smallest_ring_found_that_the_gas_passes_through": "Al₆O₆", "top_above_the_minima_on_its_two_sides,_at_the_relaxations'_settings_eV": [2.78, 0.79]}}}, "notes_on_the_results": {"doubts": ["The gas broke up or bonded to the film in 67 of the learned potential's 1134 relaxations to a site, and in r²SCAN+rVV10's runs at 2 of 69 sites and tops. Those runs are left out. Many starts force it into tight places, so that share isn't a likelihood. Such a reaction could hold it more tightly, or carry it through in another form. A path also has to go round any hop in which it reacts, which can make the barrier far higher.", "At cell 2's highest top, the gas has taken 0.3 of an electron, so it's partly an ion, which semilocal functionals tend to favour.", "In cell 2, r²SCAN+rVV10 confirmed no saddle at 1 of the path's tops, and slid well aside and below the proposal there, so the value may be too low.", "At cell 3's highest top, the gas has taken 0.4 of an electron, so it's partly an ion, which semilocal functionals tend to favour.", "The search in cell 3 stopped at its limit, so a lower path is more likely to have been missed there.", "At cell 4's highest top, the gas has taken 0.4 of an electron, so it's partly an ion, which semilocal functionals tend to favour.", "In cell 4, r²SCAN+rVV10 confirmed no saddle at 2 of the path's tops, and slid well aside and below the proposal there, so the value may be too low.", "The search in cell 4 stopped at its limit, so a lower path is more likely to have been missed there.", "The search in cell 5 stopped at its limit, so a lower path is more likely to have been missed there."]}, "run_times": ["r²SCAN+rVV10 relaxation and vibrations of the free gas, in VASP (2 atoms): 443 s on 16 vCPUs (Intel Xeon).", "single points in r²SCAN+rVV10, then rev-vdW-DF2, then r²SCAN, then PBE0-D3(BJ), in VASP, 16 runs (2 to 114 atoms): 156 to 1,682 s each on 16 vCPUs (AMD EPYC, Intel Xeon).", "r²SCAN+rVV10 relaxation of the film alone, in VASP, 14 runs (112 atoms): 139 to 635 s each on 16 vCPUs (AMD EPYC, Intel Xeon).", "the search for sites and paths with the learned potential PET-MAD-S 1.6, 5 runs (114 atoms): 6,932 to 11,645 s each on 16 vCPUs (AMD EPYC, Intel Xeon).", "r²SCAN+rVV10 relaxation of the gas at a site, in VASP, 11 runs (114 atoms): 127 to 365 s each on 16 vCPUs (AMD EPYC, Intel Xeon).", "r²SCAN+rVV10 search for the saddle at a top, in VASP, 59 runs (114 atoms): 238 to 2,429 s each on 16 vCPUs (AMD EPYC, Intel Xeon).", "r²SCAN+rVV10 relaxations from both sides of the highest top, in VASP, 5 runs (114 atoms): 825 to 2,424 s each on 16 vCPUs (AMD EPYC, Intel Xeon).", "single points in r²SCAN+rVV10, in VASP, 10 runs (112 atoms): 164 to 363 s each on 16 vCPUs (AMD EPYC, Intel Xeon).", "r²SCAN+rVV10 vibrations of the gas in the held film, in VASP, 10 runs (114 atoms): 517 to 933 s each on 16 vCPUs (AMD EPYC, Intel Xeon)."]}